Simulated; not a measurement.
{"formula": "ZnTe", "space_group": "F-43m", "property": "a dopant's or impurity's charge states, levels and formation energy", "of": {"defect": "interstitial Ar"}, "series": ["Guests between the atoms in ZnTe (F-43m)", "Ar between the atoms in different crystals"], "results": {"r²SCAN+rVV10": {"method": {"name": "r²SCAN+rVV10 supercell at one k-point, searched from several starting structures in PBEsol, corrected for its size, and set against HSE06's band edges, with the energies of the states that are stable or nearly so from a larger supercell of 128 atoms", "program": "VASP 6.6.1 for the supercells and the alignment of the band edges, and our DFT code for the host's permittivities, gap in HSE06 and competing phases, with our own scripts for the search, the relaxations and the size correction", "known_error": "As it's run here, against 10 measured levels of interstitials (all in Si or Ge), this method was 0.08 eV off on average, or 7% of the gap (18% at worst), where guessing mid-gap is 27% off. Any that it didn't find in the gap (2) count as at its edge. That passed our mark. The tests of the method as it's run here weren't blind: the calculation, and our rules for which values count, were refined after results on those cases had been seen, though nothing was fitted to them. Formation energies were checked only for 8 interstitial 3d metals in Si, and were 0.43 eV (16%) from measured ones on average, and mostly too low.", "formation_energies": "They are VASP's, all lowered by 0.04 eV, which is our DFT code's difference from it on single points at a charge of 0, each with its own elements. That is because VASP's PAW files here are lighter."}, "values": {"host_band_gap_in_HSE06_eV": 2.32, "stable_charges": [0], "transition_levels": [], "formation_energy_with_fermi_level_at_valence_band_top_eV": {"0": 2.83}, "formation_energy_with_fermi_level_in_mid_gap_eV": 2.83, "growth_for_these_energies": {"favours_the_defect": "most", "chemical_potentials_from_elements_at_0_K_eV": {"Ar": 0.0}, "in_equilibrium_with": ["elemental Ar"]}}, "bader_charges": {"method": "Bader's partition of r²SCAN+rVV10's density in our DFT code, on VASP's structures and spins, in units of e. They are usually much smaller than formal charges.", "by_the_cell's_charge": {"0": {"guest": -0.14, "nearest_neighbours": [{"element": "Zn", "count": 4, "mean_charge": 0.63, "in_the_perfect_crystal": 0.6}, {"element": "Te", "count": 6, "mean_charge": -0.61, "in_the_perfect_crystal": -0.6}]}}}, "second_code": {"method": "Our DFT code repeated the stable states in r²SCAN+rVV10 as single points on VASP's structures and spins, with its own PAW files and its own energies of the elements. It then searched each for a lower electronic state, with the spin free and the atoms held. The structures, the band edges, any change in a larger supercell and any hydrogen-like estimate are taken from the first calculation, so those aren't checked.", "formation_energy_from_the_elements_in_mid_gap": {"VASP_eV": 2.87, "dft_eV": 2.83, "difference_as_percent": -1.4}, "search_by_charge": {"0": "It found no state more than 0.05 eV lower."}}}, "HSE06": {"method": {"name": "HSE06 supercell at one k-point, with the atoms relaxed from where r²SCAN+rVV10 left them after a search in PBEsol, and corrected for its size, with r²SCAN+rVV10's changes of energy in a larger supercell of 128 atoms", "program": "Our DFT code, after the semilocal runs in VASP 6.6.1, with our own scripts for the search, the relaxations and the size correction", "known_error": "As it's run here, against 9 measured levels of interstitials (all in Si or Ge), this method was 0.13 eV off on average, or 12% of the gap (28% at worst), where guessing mid-gap is 26% off. Any that it didn't find in the gap (2) count as at its edge. That missed our pass mark, since it lacked over a fifth of the levels. It gave no value for 1 more. The tests of the method as it's run here weren't blind: the calculation, and our rules for which values count, were refined after results on those cases had been seen, though nothing was fitted to them."}, "values": {"host_band_gap_eV": 2.32, "stable_charges": [0], "transition_levels": []}}, "DD-RSH-CAM": {"method": {"name": "DD-RSH-CAM supercell at one k-point, with the atoms relaxed from where r²SCAN+rVV10 left them after a search in PBEsol, and corrected for its size, with r²SCAN+rVV10's changes of energy in a larger supercell of 128 atoms", "program": "Our DFT code, after the semilocal runs in VASP 6.6.1, with our own scripts for the search, the relaxations and the size correction", "known_error": "As it's run here, against 9 measured levels of interstitials (all in Si or Ge), this method was 0.23 eV off on average, or 20% of the gap (54% at worst), and mostly too high, where guessing mid-gap is 26% off. Any that it didn't find in the gap (2) count as at its edge. That missed our pass mark, since it lacked over a fifth of the levels. It gave no value for 1 more. The tests of the method as it's run here weren't blind: the calculation, and our rules for which values count, were refined after results on those cases had been seen, though nothing was fitted to them."}, "values": {"host_band_gap_eV": 2.81, "stable_charges": [0], "transition_levels": []}}}, "agreement": "The functionals r²SCAN+rVV10, HSE06 and DD-RSH-CAM agree that this defect stays neutral, with no donor or acceptor level. These results aren't independent: the hybrids start from r²SCAN+rVV10's structures and spins, or from each other's, and try no other charge, and r²SCAN+rVV10 takes HSE06's band edges.", "formation_energy_from_the_elements_in_mid_gap": {"about": "The guest comes from its element at 0 K, and any atom that it replaces returns to its own, so no compound limits their chemical potentials. The Fermi level is in the middle of HSE06's gap, and each method has its own lowest charge there. The elements have r²SCAN's structures and magnetic orders in each method, but for weak moments and moves worth under 0.05 eV, and any change that r²SCAN found in a larger supercell is added in each. Unless it's noted otherwise, the r²SCAN and rev-vdW-DF2 values are VASP's, shifted by our DFT code's difference from it on single points in r²SCAN. The HSE06 value comes from the same code and supercells as its levels, with no dispersion forces. The rev-vdW-DF2 value comes from single points in VASP on r²SCAN's structures and spins, at each charge within 0.5 eV of the lowest in r²SCAN. HSE06's and rev-vdW-DF2's formation energies haven't been checked against measurements.", "r²SCAN+rVV10": {"program": "VASP, shifted towards our DFT code", "charge": 0, "energy_eV": 2.83}, "HSE06": {"program": "our DFT code", "charge": 0, "energy_eV": 3.24, "by_charge_with_fermi_level_at_valence_band_top_eV": {"0": 3.24}}, "rev-vdW-DF2": {"program": "VASP, shifted towards our DFT code", "charge": 0, "energy_eV": 2.82}, "agreement": {"on_the_sign": "they agree", "spread_eV": 0.42, "spread_as_percent_of_the_mean_size": 14}}, "explaining_quantities": {"about": "These are for the first supercell, and the charges that came out stable, except those whose energy is only an estimate. Each functional relaxes from the last one's structure, and stops once it's predicted to gain under 8 meV more (16 in r²SCAN, after its first step), so distances may be a few hundredths of an Å off its own minimum, or still the last one's. One k-point can split bonds that should be equal, by as much as 6% for a soft centre in a narrow gap, and so a splitting of that size doesn't show a real distortion. A guest's move off its site may be false too. Orbitals are Kohn–Sham ones at the supercell's one k-point, which misses the band edges, and count from that functional's own valence-band top with no correction for the cell's charge, so they aren't transition levels. The nearest atoms needn't all be bonded.", "host_band_edges_on_r²SCAN+rVV10's_structure_with_the_mean_potentials_aligned": {"r²SCAN+rVV10": {"valence_band_top_eV": 0.0, "conduction_band_bottom_eV": 1.84}, "HSE06": {"valence_band_top_eV": -0.28, "conduction_band_bottom_eV": 2.05}}, "host_static_permittivity_in_r²SCAN_principal_values": [10.3, 10.3, 10.3], "r²SCAN+rVV10": {"moments_and_shares": "within VASP's atomic spheres", "by_charge": {"0": {"nearest_atoms_Å": {"Zn": [2.75, 2.76, 2.76, 2.76], "Te": [3.16, 3.16, 3.16, 3.16, 3.16, 3.17]}, "largest_move_of_a_host_atom_Å": 0.13, "the_cell's_moment_μB": 0, "highest_filled_orbital": {"eV": -0.04, "percent_on_the_guest": 0}, "lowest_empty_orbital": {"eV": 2.57, "percent_on_the_guest": 0}}}}, "HSE06": {"moments_and_shares": "Hirshfeld's and Voronoi's, in our DFT code", "by_charge": {"0": {"nearest_atoms_Å": {"Zn": [2.76, 2.76, 2.77, 2.77], "Te": [3.14, 3.14, 3.14, 3.14, 3.14, 3.15]}, "largest_move_of_a_host_atom_Å": 0.14, "the_cell's_moment_μB": 0, "highest_filled_orbital": {"eV": -0.09, "percent_on_the_guest": 0}, "lowest_empty_orbital": {"eV": 3.12, "percent_on_the_guest": 1}}}}, "DD-RSH-CAM": {"moments_and_shares": "Hirshfeld's and Voronoi's, in our DFT code", "by_charge": {"0": {"nearest_atoms_Å": {"Zn": [2.75, 2.76, 2.76, 2.76], "Te": [3.14, 3.14, 3.14, 3.14, 3.14, 3.14]}, "largest_move_of_a_host_atom_Å": 0.13, "the_cell's_moment_μB": 0, "highest_filled_orbital": {"eV": -0.08, "percent_on_the_guest": 0}, "lowest_empty_orbital": {"eV": 3.52, "percent_on_the_guest": 1}}}}}, "structure": {"host": {"relaxed_in": "r²SCAN+rVV10", "relaxed_by": "our DFT code", "cell": {"a": 6.081}, "sites": [["Zn", "4a", 0, 0, 0], ["Te", "4c", 0.25, 0.25, 0.25]], "starting_structure": "a measured one from the Crystallography Open Database"}, "defect_in_r²SCAN+rVV10": {"supercell_vectors_Å": [[9.122, 0.0, -9.122], [0.0, 9.122, -9.122], [9.122, 9.122, 0.0]], "the_16_nearest_atoms_from_the_guest_by_charge_Å": {"0": [["Zn", 1.59, 1.6, 1.59], ["Zn", -1.59, 1.6, -1.59], ["Zn", -1.6, -1.59, 1.6], ["Zn", 1.6, -1.59, -1.59], ["Te", 0.0, 3.16, 0.0], ["Te", 3.16, -0.01, -0.01], ["Te", 0.0, -0.01, -3.16], ["Te", 0.0, -0.01, 3.16], ["Te", -3.16, -0.01, 0.0], ["Te", 0.0, -3.17, 0.0], ["Zn", -1.53, -4.59, -1.53], ["Zn", -1.54, -1.54, -4.59], ["Zn", 4.59, -1.54, 1.54], ["Zn", 1.54, -4.59, 1.54], ["Zn", -4.59, -1.54, -1.54], ["Zn", 1.54, 1.54, -4.59]]}}}, "notes": {"on all the methods": ["Charges from +2 to −2 were calculated, in a supercell of 54 atoms whose images lie 12.9 Å apart. There, at one mean-value k-point, away from Γ, VASP relaxed 36 defect structures with PBEsol, and then, with r²SCAN+rVV10, the best at each charge that the defect held. A relaxation stops, often at its first step in the second functional, once it is predicted to gain under 4 meV more in the first or 8 meV in the second (16 after its first step), and that gain is counted. One that runs out of steps may have up to 50 meV left. The size correction (after Kumagai and Oba) uses a static permittivity of 10.3. Of the structures in PBEsol, 24 began from random places, at a charge of 0. An earlier best structure at each such charge was also relaxed further in PBEsol, towards a tolerance of 0.2 meV. Where PBEsol left other forms near the best there, the lowest few were relaxed in r²SCAN+rVV10 too. That stage found no clearly lower state that is counted.", "Only its likeliest places and some random ones were calculated, so a lower one may have been missed.", "A guest that takes a host atom's site, and leaves that atom between the others, can count as this defect too, but the search often misses such forms. The values aren't compared with those of the two as separate defects, which may cost less.", "Only the nearest neighbours are listed, so longer bonds may be left out.", "Every value leaves out spin–orbit coupling, which in r²SCAN+rVV10 narrows the host's gap by 0.27 eV (15%).", "The host was relaxed with its symmetry kept. On a coarser k-mesh that both codes took, VASP's gap with the supercell's PAW files differs from our DFT code's in HSE06 by −0.140 eV (−6.0%), and in DD-RSH-CAM by −0.109 eV (−3.9%). The conduction-band bottom is set by our DFT code's gap, so depths below it from VASP's cells would change by as much against VASP's own.", "DD-RSH-CAM's share of exact exchange comes from the electronic permittivity in r²SCAN, and wasn't made self-consistent. Fitted to the screening in the random-phase approximation on r²SCAN's bands, its inverse range is 1.19 Å⁻¹.", "The search can still miss a lower structure. In 91 settled defects of a random sample, twelve further random starting structures at each charge that they held lowered the least energy at some Fermi level by over 0.1 eV in 11, in r²SCAN's first supercell. The median of those falls was 0.4 eV (17% of the gap), and the largest 1.9 eV. Counting unstable charges too, 27 of 424 states fell by over 0.1 eV. This record's search had one more round than was tested there, and how often that still misses a structure wasn't measured.", "To scale any error here, 0.1 eV is 4.3% of this crystal's gap in HSE06. The tests and other runs of ours that the methods' notes cite mostly used earlier builds of the programs."], "on r²SCAN+rVV10": ["Aligned by the mean electrostatic potential, HSE06's valence-band top lies 0.28 eV below r²SCAN+rVV10's, and its conduction-band bottom 0.21 eV above r²SCAN+rVV10's, whose gap is 1.84 eV with the supercell's settings. Unless it is said below, a deep level stays put while those edges move, so its depth changes by that edge's shift.", "With r²SCAN+rVV10, VASP also relaxed the states that are stable or nearly so in a larger supercell, of 128 atoms whose images lie 17.2 Å apart, and corrected them likewise. That changed their energies by −0.05 eV at 0. The results include those changes, while the structures are the first cell's. Any other charge takes the change of the nearest one that was repeated. Counting from the valence-band top, the first cell alone gave no level in the gap.", "The defect is neutral at every Fermi level, with no level in the gap.", "At a charge of 0, it has 4 Zn at 2.76 Å and 6 Te at 3.16 Å.", "The chemical potentials rest on energies at 0 K in r²SCAN+rVV10, by our DFT code, of the elements, the host and any competing phases, each relaxed within its symmetry and searched for lower magnetic states in small cells. Those phases were picked from lists of known and predicted crystals by earlier calculations and learned potentials' estimates, so one may have been missed. Unmeasured cells that seem to be only the host with a little of the guest weren't counted."], "on HSE06": ["Our DFT code then relaxed the perfect cell and one of the defect's structures in HSE06, on the same lattice but without dispersion forces. The perfect cell's atoms hardly moved. The valence-band top is the perfect cell's highest level, moved by HSE06's step from its k-point to the true top, and the gap of 2.3 eV is HSE06's by our DFT code.", "At each structure's end our DFT code searched for a lower electronic state, with the net spin free. The atoms were held in that search, so it can miss a state that is lower only once they have moved. For the states that count it found none more than 0.03 eV lower.", "With r²SCAN+rVV10, VASP also relaxed the states that are stable or nearly so in a larger supercell, of 128 atoms whose images lie 17.2 Å apart, and corrected them likewise. That changed their energies by −0.05 eV at 0. HSE06 wasn't run in that cell, and its energies at those charges are given the same changes. Any other charge takes the change of the nearest one that was repeated.", "The defect is neutral at every Fermi level, with no level found in the gap. No positive state was found to be stable in the gap. No negative state was found to be stable in the gap.", "Counting from the valence-band top, the study from r²SCAN+rVV10's energies, in the same gap, has no level in the gap.", "At a charge of 0, it has 4 Zn at 2.77 Å and 6 Te at 3.14 Å.", "The defect's own relaxation in HSE06 gained 0.01 eV at 0."], "on DD-RSH-CAM": ["Our DFT code then relaxed the perfect cell and one of the defect's structures in DD-RSH-CAM, on the same lattice but without dispersion forces. The perfect cell's atoms hardly moved. The valence-band top is the perfect cell's highest level, moved by DD-RSH-CAM's step from its k-point to the true top, and the gap of 2.8 eV is DD-RSH-CAM's by our DFT code. DD-RSH-CAM's share of exact exchange falls from 100% at short range to 13% at long range, which is the inverse of the crystal's electronic permittivity, and is half way between at 0.4 Å.", "At each structure's end our DFT code searched for a lower electronic state, with the net spin free. The atoms were held in that search, so it can miss a state that is lower only once they have moved. For the states that count it found none more than 0.03 eV lower.", "With r²SCAN+rVV10, VASP also relaxed the states that are stable or nearly so in a larger supercell, of 128 atoms whose images lie 17.2 Å apart, and corrected them likewise. That changed their energies by −0.05 eV at 0. DD-RSH-CAM wasn't run in that cell, and its energies at those charges are given the same changes. Any other charge takes the change of the nearest one that was repeated.", "The defect is neutral at every Fermi level, with no level found in the gap. No positive state was found to be stable in the gap. No negative state was found to be stable in the gap.", "Counting from the valence-band top, the study from r²SCAN+rVV10's energies, in HSE06's gap of 2.3 eV, has no level in the gap.", "At a charge of 0, it has 4 Zn at 2.76 Å and 6 Te at 3.14 Å.", "The defect's own relaxation in DD-RSH-CAM gained 0.01 eV at 0."]}, "run_times": ["HSE06 single point, with a search for lower states, in our DFT code (54 atoms): 16 s on one H200.", "HSE06 relaxation, with a search for lower states, in our DFT code (54 atoms): 15 s on one H200.", "HSE06 band edges of the host in our DFT code (2 atoms): 9 s on 16 vCPUs (AMD EPYC).", "HSE06 relaxation, with a search for lower states, in our DFT code (55 atoms): 267 s on 8 vCPUs (AMD EPYC).", "DD-RSH-CAM single point, with a search for lower states, in our DFT code (54 atoms): 28 s on one H100.", "DD-RSH-CAM relaxation, with a search for lower states, in our DFT code (54 atoms): 15 s on one H200.", "DD-RSH-CAM band edges of the host in our DFT code (2 atoms): 7 s on 16 vCPUs (AMD EPYC).", "DD-RSH-CAM relaxation, with a search for lower states, in our DFT code (55 atoms): 787 s on 8 vCPUs (AMD EPYC).", "HSE06 single point of a reference in our DFT code (1 atoms): 5 s on 8 vCPUs (AMD EPYC).", "r²SCAN+rVV10 single point, with a search for lower states, in our DFT code, 2 runs (54 to 55 atoms): 56 to 104 s each on 8 vCPUs (AMD EPYC).", "r²SCAN+rVV10 single point of a reference in our DFT code (1 atoms): 6 s on 8 vCPUs (Intel Xeon)."]}